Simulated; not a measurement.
{"formula": "NaAgCl2", "space_group": "R-3m", "property": "relaxed structure and formation energy", "method": {"name": "r²SCAN", "program": "dft", "known_error": "On oxides and halides in our tests, it missed measured formation enthalpies by 0.07 eV per atom and volumes by 1% on average. Its competing phases and elements may have used any of our builds. Put on one zero, their energies agreed within 0.13 meV per atom in nine of ten, but about one magnetic run in fifty ended in another state."}, "notes": ["A learned potential took the relaxation's first steps, and DFT finished it. No distortion of lower symmetry was looked for, except any that an order of spins or orbitals brings, so the crystal may be unstable against one.", "The hull is built from a list of measured and predicted phases of these elements, in the same method. Most of those were relaxed by a learned potential and then loosely by DFT, which in a few left the potential's cell as it was.", "In our tests the cohesive energies of 22 transition metals missed by 0.4 eV per atom on average, and a compound carries its elements' errors in proportion.", "The formation energy is relative to bcc Na, fcc Ag and Cl₂ molecules.", "r²SCAN puts Cu's and Ag's filled d levels too high, so such a compound's gap is typically 1 to 2 eV too narrow, and can close."], "structure": {"cell": {"a": 3.971, "c": 19.087}, "sites": [["Na", "3a", 0, 0, 0], ["Ag", "3b", 0, 0, 0.5], ["Cl", "6c", 0, 0, 0.2494]], "relaxed_in": "r²SCAN", "before_relaxation": {"source": "a calculated one, made by putting other elements into a structure from the Materials Project or the Crystallography Open Database and relaxing it with the learned potential PET-OMat", "space_group": "C2/m", "cell": {"a": 6.928, "b": 4.082, "c": 6.79, "beta": 107.71}, "sites": [["Na", "2a", 0, 0, 0], ["Ag", "2d", 0, 0.5, 0.5], ["Cl", "4i", 0.2594, 0, 0.7468]]}}, "values": {"formation_energy_eV_per_atom": -1.362, "energy_above_hull_meV_per_atom": 8, "cohesive_energy_eV_per_atom": 3.0, "band_gap_eV": 3.13, "gap_is_direct": false, "least_direct_gap_eV": 3.26, "density_g_per_cm3": 3.86, "volume_Å3_per_atom": 21.72, "magnetic_order": "none", "dimensions_of_bonding": 3, "is_polar": false, "nearest_neighbours_Å": {"Ag–Cl": 2.78, "Na–Cl": 2.8}, "neighbours": {"Na": "6 Cl at 2.80 Å [NaCl₆ octahedron]", "Ag": "6 Cl at 2.78 Å [AgCl₆ octahedron]", "Cl": "3 Ag at 2.78 Å and 3 Na at 2.80 Å"}, "shortest_distances_of_other_pairs_Å": {"Na–Ag": 3.92, "Na–Na": 3.97, "Ag–Ag": 3.97}, "lowest_mixture_of_other_formulas": [{"formula": "AgCl", "space_group": "Fm-3m", "share_of_atoms": 0.5, "formation_energy_eV_per_atom": -0.642, "structure_is_from": "the Materials Project"}, {"formula": "NaCl", "space_group": "Fm-3m", "share_of_atoms": 0.5, "formation_energy_eV_per_atom": -2.098, "structure_is_from": "the Materials Project"}], "energy_above_that_mixture_meV_per_atom": 8}, "notes_on_the_results": {"notes": ["The crystal's relaxation began in space group C2/m with 4 atoms in the primitive cell, and ended within 0.03 Å of the higher symmetry of space group R-3m.", "Through its 6 Cl, Na shares edges with 6 Na and 6 Ag, and corners with 6 Ag. Through its 6 Cl, Ag shares edges with 6 Na and 6 Ag, and corners with 6 Na.", "Another structure of this formula, one from Alexandria in space group I-42d, lies 71 meV per atom above the crystal.", "No moments survive from a start with parallel spins.", "The band gap is indirect, from the zone-boundary point k = (0, 0.5, 1) to Γ. The least direct gap lies at Γ. Here k is in the reciprocal axes of the conventional cell."]}, "run_times": {"relaxation_and_ground_state": ["r²SCAN single point (4 atoms, 108 k-points, spin-polarised): 6 s on 4 vCPUs (AMD EPYC).", "r²SCAN relaxation, 3 runs (4 atoms): from 6 s (500 k-points, 2 steps) to 11 s (108 k-points, 4 steps) on 4 vCPUs, summing to 24 s.", "r²SCAN single point with band energies, 2 runs (4 atoms, 108 k-points): 3 s (bands at 17 k-points) and 5 s (bands at 183 k-points) on 4 vCPUs.", "Together these used 2.5 vCPU-minutes."]}}